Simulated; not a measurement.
{"material": "amorphous Si₅₄Al₄₆ oxynitride with 41% N", "nominal_atomic_percent": {"Al": 18.63, "N": 24.39, "O": 35.1, "Si": 21.87}, "how_its_cells_were_made": "The learned potential PET-MAD-S 1.6 cooled 6 melts of about 100 atoms (starting temperature 3700 to 4100 K) at 81 to 91 K/ps, with its pressure corrected to DFT's, to 45% of their starting temperature, and then to 300 K in a few ps. VASP, in r²SCAN+rVV10 without spin, then relaxed each glass's atoms and volume at 0 K. Springs kept the hot anions from pairing. So fast a quench leaves more disorder than a real glass has, and the composition may really crystallise or unmix.", "cell": "Number 4 of 6. One cell's values scatter about the glass's.", "atoms_in_the_cell": {"Al": 18, "N": 24, "O": 35, "Si": 22}, "structure": {"method": "A learned potential's quench, last relaxed in r²SCAN+rVV10 by our DFT code.", "cubic_cell_side_angstrom": 10.54, "positions_angstrom": {"Al": [[5.79, 0.51, 2.9], [0.84, 1.75, 7.07], [8.16, 2.41, 0.29], [0.83, 0.74, 10.06], [2.27, 7.04, 7.29], [6.25, 0.82, 8.97], [3.38, 7.49, 0.71], [2.71, 2.63, 0.09], [2.27, 0.51, 5.18], [7.74, 3.46, 5.73], [6.83, 6.37, 3.1], [3.67, 1.22, 8.34], [4.15, 5.13, 1.75], [8.34, 9.8, 1.03], [9.53, 7.06, 1.47], [0.09, 3.42, 1.45], [0.98, 3.18, 4.18], [10.48, 5.15, 9.95]], "N": [[7.32, 5.91, 9.91], [2.82, 1.39, 6.76], [6.05, 10.14, 4.47], [9.86, 6.99, 10.14], [2.87, 0.78, 10.06], [0.35, 7.2, 2.65], [5.47, 2.28, 3.29], [10.2, 10.21, 3.48], [10.18, 8.36, 5.21], [9.01, 0.96, 1.08], [0.55, 0.64, 5.74], [7.03, 3.54, 1.32], [8.6, 7.88, 7.77], [0.75, 7.85, 7.85], [8.41, 10.15, 5.89], [7.49, 8.57, 10.45], [4.46, 8.99, 0.57], [10.31, 2.54, 3.01], [5.21, 4.51, 8.89], [9.28, 3.98, 0.21], [3.01, 6.47, 2.18], [2.76, 2.24, 4.23], [3.51, 3.39, 1.55], [1.27, 3.46, 6.09]], "O": [[2.28, 6.92, 5.52], [4.74, 7.73, 4.68], [6.26, 8.71, 6.64], [7.23, 7.4, 4.46], [0.28, 4.64, 8.36], [8.01, 1.13, 3.61], [7.48, 10.33, 8.39], [6.97, 1.9, 5.86], [2.04, 7.66, 10.15], [9.37, 3.41, 6.3], [4.59, 6.13, 0.23], [5.41, 7.4, 8.67], [2.95, 3.16, 8.94], [7.31, 2.4, 9.24], [1.31, 4.74, 3.52], [0.23, 9.59, 10.14], [3.62, 8.32, 6.96], [3.93, 3.95, 6.55], [0.85, 5.08, 1.04], [8.24, 5.91, 1.94], [2.8, 9.51, 4.63], [5.57, 5.05, 2.85], [5.28, 2.03, 8.04], [7.46, 4.13, 4.11], [6.99, 4.18, 7.12], [2.94, 5.77, 8.2], [1.04, 2.29, 0.49], [0.27, 1.44, 8.61], [5.49, 0.89, 10.53], [6.67, 10.01, 1.77], [10.13, 5.92, 6.24], [4.81, 10.16, 8.32], [8.91, 8.54, 2.21], [6.03, 7.47, 2.05], [3.98, 0.65, 2.13]], "Si": [[0.64, 8.13, 9.54], [6.45, 3.6, 2.93], [3.85, 2.29, 2.8], [10.52, 4.43, 6.79], [9.48, 1.1, 2.77], [3.7, 4.38, 8.14], [7.33, 0.61, 5.03], [7.88, 4.86, 0.69], [10.01, 10.09, 5.22], [10.04, 7.48, 6.71], [1.47, 5.94, 2.48], [4.13, 0.11, 0.47], [7.84, 9.32, 7.24], [10.15, 8.48, 3.45], [3.28, 8.11, 5.21], [8.24, 7.38, 9.47], [6.09, 8.65, 0.99], [4.99, 8.66, 7.77], [6.14, 8.51, 4.87], [6.3, 3.35, 8.26], [5.65, 5.99, 9.53], [2.91, 2.88, 5.91]]}}, "density": {"method": "The volume that VASP's r²SCAN+rVV10 gave after the learned potential's quench.", "known_error": "It was 4% from the measured density (root mean square) in 45 oxide glasses and dense films.", "g_per_cm3": 2.84}, "thermal_conductivity": {"method": "Calculated by the harmonic theory of Allen and Feldman, in r²SCAN+rVV10 without spin, by our plane-wave PAW DFT code. That relaxed the cell's atoms again at its volume, to 0.003 eV/Å, and found its force constants by perturbation theory, at 500 eV and Γ. They were interpolated to 4×4×4 wavevectors, with the long-ranged forces of the Born charges. A mode's diffusivity sums its couplings to the others by the heat flux, and we gave that sum's delta function a Gaussian's standard deviation of 1.6 meV, which is four spacings of the lower half of the modes. The modes have Bose–Einstein statistics, and the structure is frozen at every temperature. Anharmonicity, the long free paths of sound waves, any electrons' heat and a film's interfaces are left out.", "known_error": "It usually reads low, and it failed its check on films. For about 55 bulk oxide glasses at room temperature, it gave a median 0.8 of the measured value, and 0.65 to 1.1 for eight in ten. About a quarter of those were measured as diffusivities, which we multiplied by our own heat capacities. For 19 oxide and nitride films the median was 0.8 too, but that range was 0.5 to 1.6, and it predicted the changes between one laboratory's films no better than assuming none. In–Zn and In–Ga–Zn oxides read 0.45 to 0.75, and no oxide of Hf or Zr could be checked. Other temperatures are nearly unchecked, and the cold values can be much lower still, as Si₃N₄'s was at 100 K.", "at_300_k_w_per_m_k": 1.18, "along_x_y_and_z_at_300_k_w_per_m_k": [1.04, 1.35, 1.16], "by_temperature_w_per_m_k": {"100 K": 0.469, "150 K": 0.731, "200 K": 0.928, "250 K": 1.07, "300 K": 1.18, "400 K": 1.33, "500 K": 1.42, "600 K": 1.47}}, "dielectric_response": {"method": "Perturbation theory in r²SCAN+rVV10 by our DFT code, on a shifted 2×2×2 mesh, with the ions' part from the harmonic modes at Γ. One soft mode can dominate that part in a cell.", "known_error": "These weren't themselves checked against measurements. In 356 oxide cells both constants were a median 2% above those of a method in VASP, whose static constant erred by about 25% against measured oxides. That one was 1.6 to 1.8 times too high for five of nine films with much La or Zr, and only 0.4 to 0.6 of the four highest measured constants, those of Nb₂O₅, SrTa₂O₆, LaLuO₃ and a bismuth borate.", "electronic_dielectric_constant": 3.1, "static_dielectric_constant": 7.53, "mean_born_charges_e": {"Al": 2.73, "N": -2.22, "O": -1.87, "Si": 3.17}}, "run_times": ["r²SCAN+rVV10 relaxation, perturbation theory with a field and Allen–Feldman sums in our DFT code (99 atoms): 231 s on 16 vCPUs (AMD EPYC)."]}